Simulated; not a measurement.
{"formula": "LiHg2Cl5", "space_group": "P1", "property": "band gap", "method": {"name": "HSE06, without phonons or spin–orbit coupling, but for the values that name the coupling", "program": "dft", "known_error": "In our tests on 150 semiconductors to which it gave 1 to 4 eV, HSE06 missed the measured gap by 0.3 eV on average, and was up to about 1 eV too narrow in ionic ones."}, "notes": ["The change that spin–orbit coupling makes to the gap is from HSE06 made self-consistent with it.", "Coordinates of k are in the reciprocal axes of the conventional cell."], "caution": "The crystal's structure or ground state is in some doubt; see the notes after the results.", "values": {"band_gap_eV": 3.71, "gap_type": "indirect", "valence_top_at": "zone-boundary point k = (0.5, 0.5, 0.5)", "conduction_bottom_at": "Γ", "least_direct_gap_eV": 4.05, "least_direct_gap_at": "Γ", "band_gap_with_spin_orbit_eV": 3.7, "least_direct_gap_with_spin_orbit_eV": 4.05}, "structure": {"cell": {"a": 4.98, "b": 6.559, "c": 6.567, "alpha": 85.17, "beta": 74.46, "gamma": 72.1}, "sites": [["Li", "1a", 0, 0, 0], ["Hg", "1a", 0.4782, 0.4762, -0.0018], ["Hg", "1a", 0.5053, 0.0024, 0.5159], ["Cl", "1a", -0.0469, 0.3642, 0.7834], ["Cl", "1a", 0.0221, 0.6522, 0.2114], ["Cl", "1a", 0.2297, 0.7731, 0.6489], ["Cl", "1a", 0.7688, 0.2307, 0.3521], ["Cl", "1a", 0.4947, 0.0231, 0.9883]], "relaxed_in": "r²SCAN+rVV10", "starting_structure": "a calculated one from the Alexandria database"}, "ground_state": {"method": "r²SCAN+rVV10", "program": "dft", "energy_above_hull_meV_per_atom": 54, "band_gap_eV": 2.8, "band_gap_with_spin_orbit_eV": 2.8, "magnetic_order": "none"}, "notes_on_the_results": {"notes": ["The remaining notes are on the crystal's structure and ground state.", "The crystal's relaxation moved far from the starting structure."]}, "run_times": {"this_property": ["HSE06 single point with band energies, 2 runs (8 atoms): 8 s (24 k-points, bands at 1 k-point) and 24 s (60 k-points, bands at 6 k-points) on 16 vCPUs (Intel Xeon).", "HSE06+SOC single point with band energies (8 atoms, 24 k-points, bands at 1 k-point): 64 s on 16 vCPUs (Intel Xeon).", "Together these used 26 vCPU-minutes."]}}